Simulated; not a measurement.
{"formula": "SrPdAu4", "space_group": "P-6m2", "property": "surface energy and work function", "of": {"face": "(0 0 0 1)", "terminations": ["3 Au, with SrPdAu at 2.28 Å beneath it as cut", "SrPdAu, with 3 Au at 2.28 Å beneath it as cut"]}, "method": {"name": "r²SCAN on a slab", "program": "dft", "known_error": "In our r²SCAN tests, work functions were 0.2 eV too low on average and up to 0.7 (37 faces of 16 crystals), and five elements' mean surface energies within 21% of measurement; compounds' are untested."}, "notes": ["The surface stress is rough: in our test on one face of a metal, it went from 0.8 to 1.9 N/m with the mesh and the thickness.", "The cut breaks 22.0 Sr–Au (3.61 Å), 11.0 Au–Au (2.80 Å) and 11.0 Pd–Au (2.79 Å) bonds per nm², for the two new faces together.", "The slab's two sides differ, so its energy and stress are their means, and any pair of numbers is in the order of the terminations.", "The slab is bare and stoichiometric. A learned potential (PET-OMat) chose its cut and starting positions, from which r²SCAN relaxed it, with its middle held. A reconstruction may have been missed, and no other thickness was tried.", "The values leave out spin–orbit coupling."], "values": {"mean_surface_energy_J_per_m2": 1.08, "work_function_eV": [4.75, 3.9], "mean_tensile_surface_stress_averaged_over_directions_N_per_m": 1.3, "outer_atoms_move_out_from_slab_middle_A": [{"Au": -0.04}, {"Sr": -0.16, "Pd": -0.04, "Au": 0.12}]}, "structure": {"cell": {"a": 5.607, "c": 4.556}, "sites": [["Sr", "1a", 0, 0, 0], ["Pd", "1c", "1/3", "2/3", 0], ["Au", "1e", "2/3", "1/3", 0], ["Au", "3k", 0.4987, 0.5013, 0.5]], "relaxed_in": "r²SCAN", "starting_structure": "a calculated one, made by putting other elements into a structure from the Materials Project or the Crystallography Open Database and relaxing it with the learned potential PET-OMat", "slab": {"atoms": 18, "thickness_A": 13.7, "surface_cell": {"a": 5.61, "b": 5.61, "gamma": 120.0}}}, "ground_state": {"method": "r²SCAN", "program": "dft", "energy_above_hull_meV_per_atom": 0, "magnetic_order": "none"}, "run_times": {"this_property": ["The learned potential PET-OMat, first guess at the structure, which DFT may not use (6 atoms): 9 s on 4 vCPUs (AMD EPYC).", "The learned potential PET-OMat, screening and relaxations of candidate slabs, 4 runs (at most 112 atoms): from 40 s (1 face) to 3.2 min (12 faces) on 16 vCPUs (AMD EPYC), summing to 5.3 min.", "r²SCAN relaxation in a fixed cell, 5 runs (cell with vacuum, 4 steps): from 31 s (18 atoms, 49 k-points) to 4.7 min (60 atoms, 20 k-points) on 16 vCPUs (Intel Xeon), summing to 9.8 min.", "r²SCAN single point, 7 runs: from 25 s (18 atoms, 100 k-points, cell with vacuum) to 4.4 min (60 atoms, 48 k-points, cell with vacuum) on 16 vCPUs, summing to 12 min.", "r²SCAN single point, 3 runs (6 atoms): from 29 s (1,500 k-points) to 1.8 min (1,680 k-points) on 4 vCPUs (Intel Xeon), summing to 3.5 min.", "Together these used 7.5 vCPU-hours.", "These runs were for 5 cuts of its faces together."]}}